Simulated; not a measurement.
{"formula": "CaS", "space_group": "Fm-3m", "property": "the optical frequencies, with the atoms that move in each", "method": {"name": "lattice dynamics at Γ, starting from the crystal as relaxed in r²SCAN-L", "program": "VASP 6.6.1", "run_in": "r²SCAN-L", "as_run": ["VASP calculated the vibrations at Γ from displacements in r²SCAN-L, for the relaxed crystal."], "in_general": "The harmonic frequencies at the zone centre of the primitive cell are calculated in the ground state's own method and magnetic order, for a metal or an insulator. They leave out the longitudinal shift, anharmonicity and the rest of the zone, so they can't show that a crystal is stable. Against 15 or more crystals' measurements, r²SCAN's and HSE06's highest frequency was typically 2 or 3% off, more if soft. Our DFT code gives the force constants, or VASP the forces on displaced atoms, from which our own scripts take them. The scripts impose the crystal's symmetry and the acoustic sum rule, and find the modes."}, "notes": ["VASP calculated the vibrations at Γ from displacements in r²SCAN-L, for the relaxed crystal."], "structure": {"cell": {"a": 5.665}, "sites": [["Ca", "4a", 0, 0, 0], ["S", "4b", 0.5, 0.5, 0.5]], "relaxed_in": "r²SCAN-L", "starting_structure": "a measured one from the Crystallography Open Database"}, "values": {"lowest_optical_vibration_at_Γ_in_cm⁻¹": 231, "highest_vibration_at_Γ_without_the_longitudinal_shift_in_cm⁻¹": 231}, "notes_on_the_results": {"notes": ["Optical vibrations at Γ in cm⁻¹: 231 (×3). Its kinetic energy is 56% S and 44% Ca. In a polar crystal these are the transverse frequencies.", "Each element's frequency in cm⁻¹, if one of its atoms moved in every primitive cell, all in step, with the other atoms held, as a root mean square over sites and directions: Ca 154 and S 172. The root mean square of all the frequencies at Γ, with the three acoustic ones as zero, is 163 cm⁻¹."]}, "run_times": {"this_calculation": ["VASP, r²SCAN-L forces in one displaced cell for Γ phonons, 2 runs (2 atoms, 6×6×6 k-mesh): 23 to 24 s each on 16 vCPUs."]}}